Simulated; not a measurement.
{"formula": "Sr3CrSn2O9", "space_group": "C2/m", "property": "orbital make-up of the electronic states", "method": {"name": "r²SCAN+U (U = 1 eV on Cr), with Löwdin's projections of the states", "program": "our DFT code", "known_error": "In our tests on eleven compounds of Cr to Ni, VASP's U, which acts on other orbitals than our DFT code's, gave the d states 1 to 9 points more of the valence edge, in one made the lowest empty state another band's, and moved the d states' centre up by up to 0.4 eV and the anion's p down by up to 0.6 in the five where those were compared, while another choice of orbitals often changes a share by 10 to 60% of itself."}, "notes": ["Our DFT code projects the states on free atoms' orbitals, made orthogonal by Löwdin's method, and our own script averages over energy, so counts and shares are approximate.", "A shell's centre is the mean energy of the middle 80% of its filled states, over all its element's atoms, and its marks are the means around their 10% and 90% points. Its count includes its share of the bonds, so a formally empty shell has one too.", "What a shell has below the lowest energy that is counted, as in the 2s bands of N, O and F, is left out, so its count can be short.", "Energies are from the valence-band top, and states are counted down to −12 eV, or −17 for Sn 5s. A shell may have gaps between its marks, so its centre is a mean and needn't be a level. Weight in a distant band can pull a mark far out, and the centre too.", "The U lowers the filled states of the shell that it acts on and raises the empty ones, so these figures depend on its size.", "The shares of the highest filled and the lowest empty state are means over any states that are degenerate with them. Those within 0.3 eV can differ, since a flatter band nearby can outweigh that state.", "The rest of the states lies in shells that aren't named, such as most elements' outer s, or in no orbital, as between the atoms. Most metals' empty p shells aren't projected on, so their neighbours' counts and shares take in part of that weight.", "The empty d shell of Sr is projected on for the shares, and not for the counts.", "The d shell of Sr is wide enough to take in part of the neighbours' states, so its weight in the filled states can be too high.", "These states are calculated without spin–orbit coupling, which would split Sn 5p.", "The remaining notes are on the crystal's structure and ground state.", "r²SCAN+U can choose the wrong magnetic order, or give one to a crystal that really has none.", "With a U, an order of the d orbitals can distort a crystal far more than it really does."], "caution": "The crystal's structure or ground state is in some doubt; see the notes after the results.", "values": {"filled_shells": {"Cr 3d": {"electrons_per_atom": 3.9, "centre_eV": -3.05, "lower_mark_eV": -4.9, "upper_mark_eV": -0.1}, "Sn 5s": {"electrons_per_atom": 0.6, "centre_eV": -7.2, "lower_mark_eV": -8.4, "upper_mark_eV": -5.3}, "Sn 5p": {"electrons_per_atom": 0.9, "centre_eV": -4.42, "lower_mark_eV": -5.8, "upper_mark_eV": -2.1}, "O 2p": {"electrons_per_atom": 5.1, "centre_eV": -2.37, "lower_mark_eV": -5.1, "upper_mark_eV": -0.8}}, "shares_within_0.3_eV_of_the_valence_band_top_percent": {"O 2p": 52, "Cr 3d": 41, "Sr 4d": 3, "the rest": 3}, "shares_within_0.3_eV_of_the_conduction_band_bottom_percent": {"Cr 3d": 66, "O 2p": 27, "Sr 4d": 3, "Sn 5p": 1, "the rest": 4}, "shares_of_the_highest_filled_state_percent": {"O 2p": 54, "Cr 3d": 41, "Sr 4d": 2, "the rest": 3}, "shares_of_the_lowest_empty_state_percent": {"Cr 3d": 69, "O 2p": 22, "Sr 4d": 4, "Sn 5p": 1, "the rest": 4}}, "structure": {"cell": {"a": 9.8, "b": 5.604, "c": 6.901, "beta": 90.45}, "sites": [["Sr", "2a", 0, 0, 0], ["Sr", "4i", 0.3328, 0, 0.6644], ["Cr", "2c", 0, 0, 0.5], ["Sn", "4i", 0.3351, 0, 0.1737], ["O", "2b", 0, 0.5, 0], ["O", "4e", 0.25, 0.25, 0], ["O", "4i", 0.174, 0, 0.3551], ["O", "8j", 0.0699, 0.2394, 0.6663]], "relaxed_in": "r²SCAN+U (U = 1 eV on Cr)", "starting_structure": "a calculated one from the Alexandria database"}, "ground_state": {"method": "r²SCAN+U", "program": "our DFT code", "energy_above_hull_meV_per_atom": 53, "magnetic_order": "antiferromagnetic"}, "notes_on_the_results": {"notes": ["The remaining notes are on the crystal's structure and ground state.", "The crystal's relaxation began in space group P-3m1 with 15 atoms in the primitive cell, and didn't keep that symmetry.", "The electrons with a U may settle in several states, and this is the lowest that a search found in this cell.", "In our tests on oxides of tetravalent or pentavalent Cr, so narrow a gap in r²SCAN with a U was typically a quarter of HSE06's. So it may be several times too narrow, though the only one that we could set against measurement was too wide."]}, "run_times": {"this_property": ["Our DFT code, r²SCAN+U single point with density of states, 2 runs (30 atoms, 75 k-points, 480-point k-mesh for the density of states, spin-polarised): 2.5 to 3.4 min each on 16 vCPUs (AMD EPYC).", "Of these, the runs added for the analysis of the shells (methods run: r²SCAN+U) used 41 vCPU-minutes.", "Of these, the runs added for the analysis of the band edges (methods run: r²SCAN+U) used 54 vCPU-minutes.", "A calculation may also rest on runs that weren't added for it."]}}